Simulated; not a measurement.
{"formula": "Y2CuGe", "space_group": "P2_1/m", "property": "electric field gradients and quadrupole couplings", "method": {"name": "r²SCAN", "program": "dft", "known_error": "In our tests on 74 crystals, none a known magnet or with a U, 83 quadrupole couplings lay typically 10% from the measured ones, but small ones can be far off, and in four salts with nearly degenerate d orbitals Fe's Mössbauer splittings were mostly 1.6 to 3 times too large."}, "notes": ["The gradients are for atoms at rest. Vzz is the tensor's principal value of largest size. A coupling is the size of eQVzz/h, for the isotope's tabulated quadrupole moment Q (Stone, IAEA, INDC(NDS)-0833, 2021). A site's number counts its element's sites in the structure's order.", "The gradients are those of the magnetic state, whose order, uneven filling of the orbitals or slight distortion can give a site a gradient or an asymmetry that the structure's symmetry forbids. Where it makes a site's atoms differ, the largest is given. An NQR line leaves out the hyperfine field of that order, which would split it.", "The remaining notes are on the crystal's structure and ground state.", "r²SCAN can give a metal moments that are too large, or that the real one lacks, and can choose the wrong order."], "caution": "Some of these results are doubtful; see the notes after them.", "structure": {"cell": {"a": 5.883, "b": 4.154, "c": 7.767, "beta": 109.48}, "sites": [["Y", "2e", 0.2062, 0.25, 0.4152], ["Y", "2e", 0.2147, 0.25, 0.9387], ["Cu", "2e", 0.628, 0.25, 0.7797], ["Ge", "2e", 0.6506, 0.25, 0.2906]], "relaxed_in": "r²SCAN", "starting_structure": "a calculated one from the Alexandria database"}, "values": {"sites": {"Y1": {"Vzz_1e21_V_per_m2": -1.06, "asymmetry": 0.81}, "Y2": {"Vzz_1e21_V_per_m2": 1.14, "asymmetry": 0.73}, "Cu": {"Vzz_1e21_V_per_m2": 7.88, "asymmetry": 0.27, "Vzz_axis": "along c", "isotope": "63Cu", "quadrupole_coupling_size_MHz": 41.9, "highest_NQR_line_MHz": 21.2}, "Ge": {"Vzz_1e21_V_per_m2": -0.67, "asymmetry": 0.13, "isotope": "73Ge", "quadrupole_coupling_size_MHz": 3.17, "highest_NQR_line_MHz": 0.527}}}, "ground_state": {"method": "r²SCAN", "program": "dft", "energy_above_hull_meV_per_atom": 39, "magnetic_order": "ferromagnetic", "kind_of_order_is_decided_in_this_method": false}, "notes_on_the_results": {"notes": ["By Löwdin's projections, Cu's d orbitals hold 9.69 electrons, and dxy + dx²−y² − (dxz + dyz)/2 − dz² is −0.02, with z along the axis of Vzz. These counts move charge from anions to cations, so they compare only between sites with like neighbours, and to about 0.03 electron. A positive imbalance makes Vzz more positive, but uneven p orbitals, which aren't counted, often outweigh it.", "At Y1, Y2 and Ge, a coarser mesh of k-points may change the gradient by up to a quarter, or by 0.04 × 10²¹ V/m² where it is small.", "Where the asymmetry is near 1, Vzz's sign and axis say little."]}, "run_times": {"this_property": ["r²SCAN single point with electric field gradients, 2 runs (8 atoms, spin-polarised): 98 s (1,056 k-points) and 4.5 min (2,160 k-points) on 16 vCPUs (Intel Xeon).", "r²SCAN single point (8 atoms, 490 k-points, spin-polarised): 29 s on 16 vCPUs (AMD EPYC).", "Together these used 1.8 vCPU-hours."]}}